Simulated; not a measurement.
{"formula": "Sc6TeO12", "space_group": "R-3", "property": "point defect", "of": {"defect": "Sc vacancy"}, "method": {"name": "HSE06 supercell at one k-point, with the atoms held where r²SCAN left them after a search in PBEsol, and corrected for its size", "program": "VASP 6.6.1, with our DFT code for the band gap and the permittivities, and pydefect 0.10.1 for the correction"}, "notes": ["Charges from +3 to −3 were calculated, in a supercell of 114 atoms whose images lie 11.1 Å apart. There, at one mean-value k-point, away from Γ, VASP relaxed 67 defect structures with PBEsol, and then, with r²SCAN, the best at each charge that the defect held. A relaxation stops, often at its first step in the second functional, once it is predicted to gain under 4 meV more in the first or 8 meV in the second, and that gain is counted. One that runs out of steps may have up to 50 meV left. The size correction (after Kumagai and Oba) uses a static permittivity of 17.1 to 18.2 by axis.", "VASP then ran HSE06 on seven of the defect's structures and on the perfect cell, with the atoms held. Those are the states that were stable in r²SCAN or might become so, and the hybrid hasn't tested any other charge. The valence-band top is the perfect cell's highest level, moved by r²SCAN's step from its k-point to the true top, and the gap of 5.4 eV is HSE06's by our DFT code. These values leave out spin–orbit coupling, which hardly changes the ground state's gap.", "At a charge of −1 or above, the vacancy's holes can bond the anions around it in many ways. So further starting structures brought those anions together, or moved one towards the empty site. The most promising new structures, if any, were also relaxed in r²SCAN, and count where it finds them clearly lower. A still lower one isn't ruled out.", "Only the nearest neighbours are listed, so longer bonds may be left out.", "The remaining notes are on the crystal's structure and ground state.", "The gap in r²SCAN is typically 20 to 30% too narrow, by our tests."], "caution": "Some of these results are doubtful; see the notes after them.", "values": {"host_band_gap_eV": 5.4, "stable_charges": [3, 2, 1, 0, -1, -3], "further_charges_may_be_stable": true, "transition_levels": [{"charges": "+3/+2", "above_valence_band_eV": 1.06, "below_conduction_band_eV": 4.35}, {"charges": "+2/+1", "above_valence_band_eV": 1.17, "below_conduction_band_eV": 4.24}, {"charges": "+1/0", "above_valence_band_eV": 1.69, "below_conduction_band_eV": 3.71}, {"charges": "0/-1", "above_valence_band_eV": 1.94, "below_conduction_band_eV": 3.46}, {"charges": "-1/-3", "above_valence_band_eV": 1.97, "below_conduction_band_eV": 3.44}]}, "structure": {"cell": {"a": 9.253, "c": 8.734}, "sites": [["Sc", "18f", 0.0342, 0.2491, 0.64], ["Te", "3a", 0, 0, 0], ["O", "18f", 0.0252, 0.2182, 0.3959], ["O", "18f", 0.0286, 0.1881, 0.8821]], "relaxed_in": "r²SCAN", "starting_structure": "a calculated one from the Materials Cloud three-dimensional crystals database, as copied in the data set Massive Atomic Diversity"}, "ground_state": {"method": "r²SCAN", "program": "our DFT code", "energy_above_hull_meV_per_atom": 0, "magnetic_order": "none"}, "notes_on_the_results": {"notes": ["As the Fermi level rises through the gap, the defect's charge goes from +3 to +2, then +1, then 0, then −1, then −3. (+3/+2) lies 1.06 eV above the valence-band top and 4.35 eV below the conduction-band bottom. (+2/+1) lies 1.17 eV above the valence-band top and 4.24 eV below the conduction-band bottom. (+1/0) lies 1.69 eV above the valence-band top and 3.71 eV below the conduction-band bottom. (0/−1) lies 1.94 eV above the valence-band top and 3.46 eV below the conduction-band bottom. (−1/−3) lies 1.97 eV above the valence-band top and 3.44 eV below the conduction-band bottom. It takes more than one electron at once (negative U), and there the charge −2 lies 0.28 eV higher.", "Counting from the valence-band top, the study from r²SCAN's energies, in the same gap, has (+3/+2) at 0.88 eV; (+2/+1) at 1.20 eV; (+1/0) at 1.56 eV; (0/−1) at 1.82 eV; (−1/−3) at 1.84 eV.", "At a charge of −3, its 6 nearest O (at first 2.04 to 2.22 Å away) move by up to 0.3 Å outwards. At a charge of −1, its 6 nearest O (at first 2.04 to 2.22 Å away) move by up to 0.3 Å outwards and 0.5 Å inwards, and two O have formed a bond of 1.50 Å. At a charge of 0, with one unpaired electron and 93% of the atoms' spin on two O, one O atom nearby moves 1.1 Å, and then has 1 O at 1.35 Å. At a charge of +1, one O atom nearby moves 2.0 Å, into the empty site, and then has 2 O at 1.46 to 1.48 Å. At a charge of +2, with one unpaired electron and 74% of the atoms' spin on two O, one O atom nearby moves 2.0 Å, into the empty site, and then has 2 O at 1.34 to 1.39 Å.", "At a charge of +2, HSE06 leaves a force of 1.5 eV/Å, net of any in the perfect cell, on an atom, so that state might gain up to some tenths of an eV by relaxing.", "The study in r²SCAN has these doubts, which the hybrid hasn't tested. With the Fermi level at the valence-band top, Te on Sc's site and a distant vacancy of Te together cost 3.9 eV less, so there this vacancy may turn into such a pair.", "The charge +2 is stable by only 0.05 eV, which is within this method's error, so it may not be stable at all. HSE06 often makes so wide a gap too narrow, by a few tenths of an eV or, in the widest, by over 2 eV, so levels may lie further from one edge or both than is given, and one just inside the true gap may be missed."], "on_the_method": {"known_error": "This sort of defect wasn't checked systematically, but donors' levels deeper than 0.1 eV were 0.3 eV from measured ones on average, and anion vacancies' 0.5 eV."}}, "run_times": {"this_property": ["Our DFT code, HSE06 single point with band energies (19 atoms, 3×3×3 k-mesh, bands at 5 k-points): 76 s on 16 vCPUs (AMD EPYC).", "Our DFT code, r²SCAN single point with band energies (19 atoms, 100 k-points, bands at 4 k-points): 11 s on 4 vCPUs (AMD EPYC).", "Our DFT code, r²SCAN DFPT Γ-point phonons, permittivity and Born charges with their ground state (19 atoms, 54 k-points, further k-points of its own for the field's response): 33 s on 16 vCPUs (AMD EPYC).", "pydefect, finite-size charge corrections, 82 runs: 2 to 3 s each on 4 vCPUs, summing to 2.9 min.", "Its runs, timed or not, include those on the perfect crystal, and the semilocal search for the defect's structures."]}}